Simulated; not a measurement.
{"series": "Guests making the same hops into vacancies of amorphous Ta₇₅Si₂₅, in which only the guest changes", "guest": "Ta", "host": "amorphous Ta₇₅Si₂₅", "what": "One Ta atom on a site of Ta, hopping into a vacancy of that site's element beside it. A real glass needn't diffuse by vacancies, which can close up, above all when it's warm.", "method": "Plane-wave PAW DFT in our DFT code, in neutral cells at the host's own lattice, with a Gaussian smearing of 0.1 eV and no vibrational terms. r²SCAN relaxed the atoms to about 0.025 eV/Å, and ran climbing-image elastic bands to 0.06, at the one k-point (¼, ¼, ¼) and without the program's default test that a top has only one unstable direction. Its energies are single points with a search for lower electronic states, on a shifted 2×2×2 mesh, with a smooth cutoff centred on 510 eV, and are extrapolated to no smearing. PBEsol and RPBE have the same structures, scaled to the host's volume in that functional, with no relaxation or search of their own, so a very low barrier can come out negative. They start from r²SCAN's state, or for a foreign guest from V to Ni afresh, with a moment on it.", "search": "The learned potential PET-MAD-S 1.6 tried 24 random vacancies, each with up to three of its nearest like atoms. 19 stayed open at both ends of a hop with a barrier, and each took its easiest such hop. r²SCAN ran 12 of them for the host's own atom, and these are among those that it confirmed. So they aren't a fair sample of all its sites, and probably favour that atom over a guest. A guest starts from that atom's band. The potential also relaxed three bowed paths for it, and r²SCAN ran the lowest that went another way, if that was about as low. Other neighbours' hops, and the vacancy's way back round the guest, weren't tried.", "definitions": "The substitution energy is that of exchanging a host atom for the guest, with both elements as reservoirs. It and the binding count from any lower state to which the host relaxed once its atom was put back (host_settled_by_eV). A vacancy's formation energy is against its own element too. The binding is positive where the guest makes the vacancy cheaper to form. The barrier is the path's top over its start. The activation over the host's own atom is the guest's barrier, less that atom's on the same hop and less the binding. An element's reference is its crystal, relaxed in each functional: body-centred cubic Ta. A rate is (kT/h) exp(−barrier/kT), with that prefactor assumed, for a guest that is already at the start. It ignores the hop back, and so is no rate of diffusion. Neighbours lie within 0.45 Å of the sum of the two covalent radii. Charges and volumes are Bader's, and are null where the program warned of unstable basins at or beside the guest, and for Be, whose charges proved erratic. Moments are Hirshfeld's, and in a host that is otherwise no magnet a small one on the cell alone may be an artefact. atoms_near lists those within 3.6 Å of the guest, by their x, y and z from it in Å. band is at the one k-point, and gives each image's distance of the guest from its start in Å, and its energy in eV. Of the other bands, an unfinished one was usually stopped as too high, so its top is no saddle, and one to no well ends under 0.05 eV below its top. band's_warnings are the program's own codes. estimated_change_at_a_relaxed_volume_eV comes from the pressures and the bulk modulus, and isn't included in any value.", "lab_check": "This sort of host hasn't been checked. In metallic glasses, changes between guests in the main method's mean activation over the host's own atom missed those in measured activation energies of diffusion by 105% of their size.", "known_errors": "Sites differ, and one guest's barriers in one host scatter by a median 60% of their mean. A missed path leaves a barrier too high. Twice as many bowed paths from another seed moved 48 barriers by a mean of 0.000 eV (0.0% of their mean size). Going from the one k-point to the mesh moved 1309 barriers of voids and vacancies by a mean of 0.05 eV (5% of their mean size), and a 3×3×3 mesh then moved 16 voids' barriers by a mean of 0.02 eV (1% of their mean size). VASP's r²SCAN, on the same structures, differed from 23 barriers by a mean of 0.005 eV (0.5% of their mean size). The test of a top's order left 13 voids' barriers unchanged, 12 of them in metallic glasses. Three more, in trial cells of nitrides, gave no comparison, as the repeat found a lower start. No larger cell was tried.", "the_host": {"cells": "3 periodic cells with no surface, chosen from four or five for a low energy and no strong Bragg peak, though so small a cell can be partly ordered or demixed. Learned potentials quenched them from the melt (NEP89, under 1 GPa, at about 4 and 60 K/ps). The learned PET-MAD-S 1.6 annealed each briefly and kept whichever of 770 or more local disturbances, swaps of unlike atoms among them, lowered it, and r²SCAN relaxed it to about zero stress. Such a glass can still settle further, and a deposited film can be more porous, less pure or crystalline.", "atoms_in_a_cell": {"Si": 25, "Ta": 75}, "in_r²SCAN_without_spin": {"density_g_cm3": 13.92, "one_cell's_rough_bulk_modulus_GPa": 210, "states_at_the_Fermi_level_per_eV_and_atom": 0.59, "mean_Bader_charges_e": {"Si": -1.31, "Ta": 0.44}}}, "over_the_hops": {"on_Ta_sites": {"barrier_eV": {"count": 4, "mean": {"r²SCAN": 0.48, "PBEsol": 0.4, "RPBE": 0.46}, "r²SCAN's_range": [0.08, 0.83], "r²SCAN's_standard_error": 0.16, "methods'_agreement_beyond_0.05_eV": {"on_each_member's_sign": {"agree": 3, "disagree": 0, "too_close_to_tell": 1}, "on_each_pair's_order": {"agree": 6, "disagree": 0}}}}}, "hops": [{"hop": 1, "cell": 1, "between_sites_of": "Ta", "barrier_eV": {"r²SCAN": 0.08, "PBEsol": 0.02, "RPBE": 0.08}, "end_over_start_eV": {"r²SCAN": -0.54, "PBEsol": -0.61, "RPBE": -0.52}, "vacancy's_formation_energy_with_no_guest_eV": {"r²SCAN": 2.82, "PBEsol": 2.83, "RPBE": 2.61}, "log10_of_the_hop's_rate_per_s": {"100 °C": {"r²SCAN": 11.8, "PBEsol": 12.6, "RPBE": 11.8, "spread": 0.8}, "400 °C": {"r²SCAN": 12.5, "PBEsol": 13.0, "RPBE": 12.6, "spread": 0.5}}, "in_r²SCAN": {"at_the_start": {"neighbours": {"Si": {"count": 3, "shortest_Å": 2.62, "mean_Å": 2.9}, "Ta": {"count": 9, "shortest_Å": 2.78, "mean_Å": 3.09}}, "charge_e": 0.34, "volume_Å³": 19.1, "moment_μB": 0.0, "atoms_near": "Si -1.08 -1.44 -1.90; Ta 0.99 0.50 -2.55; Ta -2.19 0.41 1.78; Ta -1.80 -2.14 0.57; Si -1.86 2.18 -0.01; Ta 2.36 1.52 0.57; Ta 0.33 -1.21 2.71; Ta 0.02 2.22 2.08; Ta 0.34 2.89 -1.30; Si 2.91 -0.75 -1.18; Ta -2.00 0.90 -2.74"}, "at_the_top": {"neighbours": {"Si": {"count": 2, "shortest_Å": 2.7, "mean_Å": 2.74}, "Ta": {"count": 9, "shortest_Å": 2.76, "mean_Å": 3.17}}, "charge_e": 0.44, "volume_Å³": 19.3, "moment_μB": 0.0, "atoms_near": "Si -1.63 -0.79 -2.00; Ta -0.24 -0.61 2.68; Si 2.48 -0.13 -1.27; Ta -2.31 -1.57 0.45; Ta 0.45 1.07 -2.58; Ta 1.81 2.13 0.45; Ta -2.61 0.89 1.57; Ta 3.05 -0.23 1.33; Ta -0.56 2.75 1.91; Si 1.67 -2.23 1.95"}, "moving_most_across_the_top": "the guest", "at_the_end": {"neighbours": {"Si": {"count": 4, "shortest_Å": 2.61, "mean_Å": 2.76}, "Ta": {"count": 10, "shortest_Å": 2.83, "mean_Å": 3.17}}, "charge_e": 0.64, "volume_Å³": 17.2, "moment_μB": 0.0}, "jump_Å": 2.31, "neighbours_left_behind": 6, "other_atoms_that_moved_over_1_Å": [], "band": [[0.0, 0.0], [0.4, 0.04], [0.8, 0.12], [1.3, 0.06], [1.6, -0.05], [1.9, -0.2], [2.2, -0.48], [2.3, -0.54]], "moved_with_spin": false, "rise_in_the_cell's_pressure_from_start_to_top_GPa": -0.25, "estimated_change_at_a_relaxed_volume_eV": {"barrier": -0.01}}}, {"hop": 2, "cell": 1, "between_sites_of": "Ta", "barrier_eV": {"r²SCAN": 0.61, "PBEsol": 0.51, "RPBE": 0.55}, "end_over_start_eV": {"r²SCAN": -0.84, "PBEsol": -1.0, "RPBE": -0.76}, "vacancy's_formation_energy_with_no_guest_eV": {"r²SCAN": 3.33, "PBEsol": 3.31, "RPBE": 3.03}, "log10_of_the_hop's_rate_per_s": {"100 °C": {"r²SCAN": 4.6, "PBEsol": 6.1, "RPBE": 5.5, "spread": 1.5}, "400 °C": {"r²SCAN": 8.6, "PBEsol": 9.4, "RPBE": 9.0, "spread": 0.8}}, "in_r²SCAN": {"at_the_start": {"neighbours": {"Si": {"count": 3, "shortest_Å": 2.51, "mean_Å": 2.57}, "Ta": {"count": 10, "shortest_Å": 2.75, "mean_Å": 3.18}}, "charge_e": 0.57, "volume_Å³": 17.5, "moment_μB": 0.0, "atoms_near": "Si 2.05 0.35 1.41; Si -1.94 1.45 0.72; Si -1.34 -0.64 -2.21; Ta 0.54 -2.34 -1.34; Ta -2.83 -1.03 -0.09; Ta 0.98 -1.97 2.09; Ta 2.32 1.77 -0.86; Ta -1.72 -0.55 2.51; Ta 0.07 2.36 2.01; Ta -0.26 3.11 -1.04; Ta 3.05 -0.79 -1.10; Ta -2.63 1.56 -1.71; Ta -1.10 -3.32 0.76"}, "at_the_top": {"neighbours": {"Si": {"count": 4, "shortest_Å": 2.54, "mean_Å": 2.86}, "Ta": {"count": 10, "shortest_Å": 2.66, "mean_Å": 3.3}}, "charge_e": 0.52, "volume_Å³": 18.4, "moment_μB": 0.0, "atoms_near": "Si -1.82 -1.44 -1.02; Ta 2.22 1.36 0.57; Ta -0.56 2.69 0.21; Si -1.96 0.72 1.81; Ta 0.25 -2.80 0.07; Si 1.48 -0.27 2.58; Ta -2.94 0.91 -0.49; Ta 2.86 -1.27 0.17; Si -1.35 1.80 -2.22; Ta -2.89 -1.67 1.30"}, "moving_most_across_the_top": "the guest", "at_the_end": {"neighbours": {"Si": {"count": 3, "shortest_Å": 2.57, "mean_Å": 2.71}, "Ta": {"count": 10, "shortest_Å": 2.8, "mean_Å": 3.12}}, "charge_e": 0.51, "volume_Å³": 17.7, "moment_μB": 0.0}, "jump_Å": 2.74, "neighbours_left_behind": 7, "other_atoms_that_moved_over_1_Å": [], "band": [[0.0, 0.0], [0.2, 0.02], [0.6, 0.28], [1.0, 0.45], [1.5], [1.9, 0.34], [2.5, -0.35], [2.7, -0.82], [2.7, -0.93]], "moved_with_spin": false, "rise_in_the_cell's_pressure_from_start_to_top_GPa": -0.15, "estimated_change_at_a_relaxed_volume_eV": {"barrier": -0.01}}}, {"hop": 3, "cell": 2, "between_sites_of": "Ta", "barrier_eV": {"r²SCAN": 0.41, "PBEsol": 0.32, "RPBE": 0.41}, "end_over_start_eV": {"r²SCAN": -1.91, "PBEsol": -1.97, "RPBE": -1.84}, "vacancy's_formation_energy_with_no_guest_eV": {"r²SCAN": 3.22, "PBEsol": 3.25, "RPBE": 3.02}, "log10_of_the_hop's_rate_per_s": {"100 °C": {"r²SCAN": 7.3, "PBEsol": 8.5, "RPBE": 7.4, "spread": 1.2}, "400 °C": {"r²SCAN": 10.1, "PBEsol": 10.7, "RPBE": 10.1, "spread": 0.6}}, "in_r²SCAN": {"at_the_start": {"neighbours": {"Si": {"count": 1, "shortest_Å": 2.47, "mean_Å": 2.47}, "Ta": {"count": 11, "shortest_Å": 2.62, "mean_Å": 3.04}}, "charge_e": -0.04, "volume_Å³": 19.0, "moment_μB": 0.0, "atoms_near": "Si -1.03 -0.69 -2.14; Ta 1.48 0.84 1.99; Ta 1.80 -2.08 0.25; Ta 1.44 -0.05 -2.38; Ta -1.50 -0.37 2.39; Ta 1.60 2.39 -0.32; Ta -1.37 -2.55 0.05; Ta -1.43 2.04 -1.59; Ta -2.95 -0.39 -0.38; Ta 3.39 0.13 -0.40; Ta 0.52 -2.81 -2.12"}, "at_the_top": {"neighbours": {"Si": {"count": 1, "shortest_Å": 2.59, "mean_Å": 2.59}, "Ta": {"count": 9, "shortest_Å": 2.5, "mean_Å": 3.0}}, "charge_e": 0.02, "volume_Å³": 19.9, "moment_μB": 0.0, "atoms_near": "Ta 1.76 0.12 1.78; Si -0.69 -1.24 -2.17; Ta -1.25 1.50 -1.87; Ta -1.19 -1.04 2.29; Ta 2.03 1.94 -0.46; Ta -2.71 -0.95 -0.56; Ta 1.73 -0.56 -2.45; Ta 1.95 -2.46 0.12; Ta -1.08 -3.08 -0.08"}, "moving_most_across_the_top": "the guest", "at_the_end": {"neighbours": {"Si": {"count": 3, "shortest_Å": 2.65, "mean_Å": 2.76}, "Ta": {"count": 11, "shortest_Å": 2.74, "mean_Å": 3.15}}, "charge_e": 0.47, "volume_Å³": 17.7, "moment_μB": 0.0}, "jump_Å": 2.73, "neighbours_left_behind": 7, "other_atoms_that_moved_over_1_Å": [], "band": [[0.0, 0.0], [0.1, 0.04], [0.4, 0.22], [0.7, 0.36], [1.0, 0.28], [1.4, 0.11], [1.6, -0.1], [2.0, -0.75], [2.4, -1.5], [2.7, -1.88], [2.7, -1.96]], "moved_with_spin": false, "rise_in_the_cell's_pressure_from_start_to_top_GPa": -0.25, "estimated_change_at_a_relaxed_volume_eV": {"barrier": -0.01}}}, {"hop": 4, "cell": 3, "between_sites_of": "Ta", "barrier_eV": {"r²SCAN": 0.83, "PBEsol": 0.76, "RPBE": 0.78}, "end_over_start_eV": {"r²SCAN": 0.11, "PBEsol": 0.1, "RPBE": 0.1}, "vacancy's_formation_energy_with_no_guest_eV": {"r²SCAN": 1.88, "PBEsol": 1.84, "RPBE": 1.73}, "log10_of_the_hop's_rate_per_s": {"100 °C": {"r²SCAN": 1.7, "PBEsol": 2.6, "RPBE": 2.3, "spread": 0.9}, "400 °C": {"r²SCAN": 6.9, "PBEsol": 7.4, "RPBE": 7.3, "spread": 0.5}}, "in_r²SCAN": {"at_the_start": {"neighbours": {"Si": {"count": 4, "shortest_Å": 2.48, "mean_Å": 2.66}, "Ta": {"count": 9, "shortest_Å": 2.76, "mean_Å": 3.14}}, "charge_e": 0.62, "volume_Å³": 16.6, "moment_μB": 0.0, "atoms_near": "Si -0.27 -0.90 2.30; Si -0.32 -0.89 -2.42; Si 2.71 0.24 0.08; Ta 1.14 2.46 0.52; Si -0.55 2.37 -1.42; Ta -2.63 -0.65 1.06; Ta 1.76 1.03 -2.19; Ta -1.83 2.24 0.92; Ta 2.03 -1.76 -1.45; Ta -2.70 0.30 -1.48; Ta 1.86 -2.21 1.59; Ta 2.15 0.49 2.61"}, "at_the_top": {"neighbours": {"Si": {"count": 3, "shortest_Å": 2.48, "mean_Å": 2.69}, "Ta": {"count": 11, "shortest_Å": 2.71, "mean_Å": 3.27}}, "charge_e": 0.47, "volume_Å³": 17.8, "moment_μB": 0.0, "atoms_near": "Si -0.04 0.37 2.45; Si -0.18 0.33 -2.46; Ta 2.21 -0.72 -1.40; Ta -2.48 0.41 1.22; Ta 2.07 -1.14 1.76; Ta 0.44 -2.97 -0.12; Ta -2.45 1.33 -1.37; Si 2.83 1.25 0.19; Ta -2.18 -1.47 -1.89; Ta 1.90 2.11 -2.04; Ta -0.46 -2.21 2.67"}, "moving_most_across_the_top": "the guest", "at_the_end": {"neighbours": {"Si": {"count": 3, "shortest_Å": 2.61, "mean_Å": 2.9}, "Ta": {"count": 11, "shortest_Å": 2.68, "mean_Å": 3.12}}, "charge_e": 0.5, "volume_Å³": 17.4, "moment_μB": 0.0}, "jump_Å": 2.5, "neighbours_left_behind": 7, "other_atoms_that_moved_over_1_Å": [], "band": [[0.0, 0.0], [0.1, 0.13], [0.5, 0.55], [1.1, 0.83], [1.6, 0.71], [1.9, 0.57], [2.2, 0.31], [2.5, 0.11]], "moved_with_spin": false, "rise_in_the_cell's_pressure_from_start_to_top_GPa": -0.04, "estimated_change_at_a_relaxed_volume_eV": {"barrier": 0.0}}}], "run_times": ["r²SCAN relaxations and elastic bands in our DFT code, for a hop into a vacancy, 3 runs (99 atoms): 36 to 43 s each on one H200.", "searches for lower electronic states, and single points in r²SCAN, PBEsol and RPBE, in our DFT code, 6 runs (99 to 100 atoms): 44 to 132 s each on one H200.", "r²SCAN relaxations and elastic bands in our DFT code, for a hop into a vacancy (99 atoms): 42 s on one H100.", "r²SCAN relaxation of an element's crystal in our DFT code (1 atoms): 11 s on 8 vCPUs (AMD EPYC).", "PBEsol relaxation of an element's crystal in our DFT code (1 atoms): 8 s on 8 vCPUs (AMD EPYC).", "RPBE relaxation of an element's crystal in our DFT code (1 atoms): 9 s on 8 vCPUs (AMD EPYC).", "searches for lower electronic states, and single points in r²SCAN, PBEsol and RPBE, in our DFT code (100 atoms): 52 s on one H100."]}